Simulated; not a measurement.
{"material": "amorphous C₅₀H₅₀ at 1.738 g/cm³", "nominal_atomic_percent": {"C": 50.0, "H": 50.0}, "how_its_cells_were_made": "Learned potentials (NEPs) cooled 6 melts of about 152 atoms (starting temperature 3800 to 4000 K) at 8.3 to 140 K/ps, at the stated density. Of several coolings of each, the amorphous one of lowest energy was annealed by the learned potential PET-MAD. The amorphous ones were 6 from NEP89. VASP, in r²SCAN+rVV10 without spin, then relaxed each glass's atoms at 0 K. Springs hindered gas molecules from forming while it was hot. The density is an input. So fast a quench leaves far more dangling bonds than a real film has, and the composition may really crystallise or unmix.", "remarks": ["Some of these results are doubtful; see the notes after them."], "cell": "Number 5 of 6. One cell's values scatter about the glass's.", "atoms_in_the_cell": {"C": 76, "H": 76}, "structure": {"method": "A learned potential's quench, last relaxed in r²SCAN+rVV10 by our DFT code.", "cubic_cell_side_angstrom": 9.814, "positions_angstrom": {"C": [[2.13, 1.75, 3.23], [3.07, 0.86, 6.54], [8.63, 6.71, 8.37], [1.37, 9.63, 5.06], [9.74, 9.06, 1.63], [6.28, 4.06, 4.6], [2.36, 0.86, 5.41], [2.25, 0.3, 2.84], [3.85, 8.16, 0.24], [0.86, 8.19, 8.42], [3.58, 9.47, 0.67], [5.26, 5.59, 1.08], [8.41, 9.75, 3.79], [5.14, 8.89, 5.29], [9.34, 8.37, 6.55], [7.61, 8.75, 4.64], [4.96, 4.89, 7.37], [5.4, 6.27, 9.54], [1.3, 8.61, 1.18], [6.35, 2.59, 8.75], [0.79, 9.02, 6.24], [6.97, 4.78, 5.76], [2.32, 3.4, 9.6], [0.83, 5.57, 5.81], [6.18, 9.16, 4.53], [7.21, 6.99, 1.82], [2.21, 2.04, 4.54], [6.77, 1.19, 9.0], [3.75, 3.41, 0.49], [4.4, 4.44, 1.48], [1.38, 7.71, 9.74], [4.14, 6.97, 3.38], [4.3, 2.03, 1.03], [6.09, 8.76, 9.58], [4.65, 4.01, 2.75], [1.52, 9.0, 7.41], [9.35, 5.37, 5.03], [9.65, 9.0, 3.15], [0.99, 5.91, 2.53], [3.06, 4.84, 5.03], [9.06, 2.04, 8.33], [4.53, 0.67, 0.42], [8.43, 4.45, 5.73], [8.73, 3.81, 1.76], [7.24, 2.17, 3.09], [6.91, 3.2, 7.72], [5.05, 7.99, 6.47], [5.15, 7.77, 9.75], [8.87, 3.28, 6.2], [6.01, 9.81, 3.2], [0.36, 3.88, 1.38], [0.85, 3.45, 0.21], [8.1, 2.47, 7.16], [4.18, 1.77, 6.8], [7.34, 0.64, 2.89], [1.23, 4.43, 2.45], [6.49, 2.58, 4.38], [1.14, 9.47, 3.73], [5.48, 4.73, 3.71], [5.97, 6.23, 2.05], [0.22, 2.61, 5.7], [9.72, 3.33, 8.85], [6.45, 4.54, 7.21], [8.27, 1.2, 9.36], [8.12, 8.36, 5.98], [8.62, 2.76, 2.87], [2.81, 7.12, 9.75], [3.22, 6.28, 8.56], [9.5, 7.78, 7.89], [1.4, 3.08, 5.29], [2.22, 9.8, 1.29], [2.75, 9.75, 7.64], [1.85, 4.42, 5.77], [5.46, 6.19, 3.47], [5.78, 0.3, 9.7], [4.47, 5.8, 8.48]], "H": [[4.28, 3.64, 9.39], [0.45, 3.74, 7.99], [2.59, 0.57, 8.52], [0.02, 1.4, 7.89], [4.03, 7.64, 6.59], [4.21, 3.1, 3.12], [4.32, 7.89, 2.84], [1.68, 7.96, 1.96], [9.01, 3.17, 3.8], [1.37, 6.38, 3.44], [7.11, 8.06, 1.9], [8.42, 1.6, 0.54], [7.37, 7.88, 6.58], [6.42, 6.12, 9.21], [7.66, 6.76, 0.86], [7.58, 6.99, 8.3], [5.61, 3.05, 9.34], [1.79, 0.85, 0.77], [4.19, 9.29, 4.96], [4.69, 5.38, 6.44], [7.59, 0.49, 1.84], [7.1, 8.52, 9.25], [4.35, 3.99, 7.38], [8.85, 6.39, 9.38], [3.43, 6.4, 2.79], [6.62, 2.54, 2.27], [4.23, 2.58, 6.09], [5.68, 7.11, 6.37], [2.27, 4.27, 2.22], [8.86, 6.33, 4.88], [5.12, 1.22, 6.7], [6.97, 2.13, 5.24], [1.32, 6.49, 5.47], [3.73, 1.83, 1.93], [9.56, 4.98, 4.04], [2.39, 2.51, 8.96], [8.95, 8.47, 1.16], [8.09, 3.53, 0.92], [9.76, 6.18, 2.4], [3.68, 7.22, 4.33], [5.5, 2.12, 4.34], [8.65, 0.18, 9.34], [5.32, 8.48, 7.4], [2.46, 6.08, 7.81], [2.17, 4.24, 6.81], [2.85, 4.95, 3.98], [9.6, 0.27, 1.31], [2.39, 4.23, 8.89], [6.78, 0.72, 8.0], [6.86, 5.85, 5.58], [4.16, 2.14, 7.82], [1.52, 6.33, 1.69], [5.75, 9.06, 2.45], [3.59, 9.13, 7.95], [0.56, 5.77, 6.85], [6.14, 6.72, 4.13], [7.01, 5.28, 7.76], [8.81, 0.69, 4.46], [8.35, 4.76, 2.13], [9.31, 1.95, 2.62], [5.28, 2.3, 1.39], [1.75, 2.4, 2.47], [5.17, 0.69, 3.18], [3.42, 5.79, 5.4], [3.83, 4.1, 5.12], [7.67, 7.8, 4.09], [2.84, 6.41, 0.78], [0.72, 6.87, 0.16], [9.53, 7.95, 3.43], [8.75, 5.83, 7.73], [0.03, 1.55, 5.56], [3.19, 9.7, 3.22], [8.91, 4.04, 9.03], [7.93, 6.68, 2.59], [7.79, 1.52, 6.71], [1.03, 3.95, 3.39]]}}, "density": {"method": "It's an input.", "g_per_cm3": 1.74}, "pressure": {"method": "The static pressure at that density, in r²SCAN+rVV10 by our DFT code.", "known_error": "It was within 1.5 GPa of VASP's in 19 films. It depends on the quench, and isn't a prediction of a deposited film's stress.", "gpa": 6.7}, "thermal_conductivity": {"method": "Calculated by the harmonic theory of Allen and Feldman, in r²SCAN+rVV10 without spin, by our plane-wave PAW DFT code. That relaxed the cell's atoms again at its volume, to 0.003 eV/Å, and found its force constants by perturbation theory, at 500 eV and the k-point (¼, ¼, ¼). They were interpolated to 4×4×4 wavevectors, with the long-ranged forces of the Born charges. A mode's diffusivity sums its couplings to the others by the heat flux, and we gave that sum's delta function a Gaussian's standard deviation of 2.5 meV, which is four spacings of the lower half of the modes. The modes have Bose–Einstein statistics, and the structure is frozen at every temperature. Anharmonicity, the long free paths of sound waves, any electrons' heat and a film's interfaces are left out.", "known_error": "It failed its check, and can read far too low. For 17 films of silicon nitride, silicon and carbon at room temperature, it gave a median 0.7 of the measured value, and 0.4 to 1.0 for eight in ten. It told them apart no better than one constant does. Hydrogenated silicon came out at a third of the measured value, and a bulk diamond-like carbon at under a tenth. Three carbon films read 0.8 to 1.5 at room temperature, and 0.4 to 0.9 at 100 K.", "at_300_k_w_per_m_k": 0.899, "along_x_y_and_z_at_300_k_w_per_m_k": [0.949, 0.827, 0.922], "by_temperature_w_per_m_k": {"100 K": 0.354, "150 K": 0.543, "200 K": 0.691, "250 K": 0.807, "300 K": 0.899, "400 K": 1.04, "500 K": 1.13, "600 K": 1.19}}, "dielectric_response": {"method": "Perturbation theory in r²SCAN+rVV10 by our DFT code, on a shifted 2×2×2 mesh, with the ions' part from the harmonic modes at Γ. One soft mode can dominate that part in a cell.", "known_error": "These weren't checked against measurements, and defect levels in a quenched cell's gap can inflate them. In 16 cells the electronic constant was a median 7% above that of a method in VASP, and the static one 11%.", "electronic_dielectric_constant": 4.07, "static_dielectric_constant": 4.23, "mean_born_charges_e": {"C": -0.01, "H": 0.01}}, "notes_on_the_results": {"remarks": ["The cells together hold free molecules, which a real film might lose: 1 C2H6, 1 CH4."]}, "run_times": ["r²SCAN+rVV10 relaxation, perturbation theory with a field and Allen–Feldman sums in our DFT code (152 atoms): 650 s on 16 vCPUs (AMD EPYC)."]}